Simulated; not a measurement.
{"formula": "LuCuW2O8", "space_group": "P2/c", "property": "spin–orbit splittings at the band edges", "method": {"name": "r²SCAN with spin–orbit coupling", "program": "dft", "known_error": "In our tests on 11 semiconductors with no atom heavier than tellurium, r²SCAN's split-off energies were typically 5% under the measured ones (in Carrier and Wei, arXiv:cond-mat/0403409), while its gaps are usually too narrow, and its spin splittings have had only one test against measurement (Sakano et al., arXiv:1205.3005)."}, "notes": ["The bands, and so the gap, were made self-consistent with spin–orbit coupling, with no atom moved.", "The crystal has an inversion, which with time reversal keeps every level twofold, so no band's spins are split.", "r²SCAN puts lutetium's filled 4f level too high, so it may form the valence top here or mix into it, where a real crystal's doesn't.", "Coordinates of k are in the reciprocal axes of the conventional cell.", "The remaining notes are on the crystal's structure and ground state.", "r²SCAN binds monovalent Cu in oxides too weakly against divalent Cu and the metal, by about 0.1 eV for each Cu atom in our test against measurement. So it makes Cu₂O unstable against CuO and Cu, though the real one is stable.", "r²SCAN puts Cu's and Ag's filled d levels too high, so such a compound's gap is typically 0.8 to 1.5 eV too narrow, and can close."], "values": {"r²SCAN_gap_without_the_coupling_eV": 1.11, "r²SCAN_gap_with_the_coupling_eV": 1.08, "valence_top_at": "zone-boundary point k = (0.5, 0.5, 0)", "conduction_bottom_at": "near k = (0.17, 0.5, 0.08)", "valence_spin_splitting_meV": 0, "valence_spin_splitting_coefficient_α_eV_Å": 0, "conduction_spin_splitting_meV": 0, "conduction_spin_splitting_coefficient_α_eV_Å": 0}, "structure": {"cell": {"a": 4.976, "b": 5.868, "c": 10.822, "beta": 114.97}, "sites": [["Lu", "2e", 0, 0.1796, 0.25], ["Cu", "2f", 0.5, 0.7891, 0.25], ["W", "4g", 0.2358, 0.3228, 0.986], ["O", "4g", 0.1569, 0.4081, 0.6125], ["O", "4g", 0.2179, 0.135, 0.1132], ["O", "4g", 0.2714, 0.1303, 0.8645], ["O", "4g", 0.3413, 0.3891, 0.4031]], "relaxed_in": "r²SCAN", "starting_structure": "a measured one from the Crystallography Open Database"}, "ground_state": {"method": "r²SCAN", "program": "dft", "energy_above_hull_meV_per_atom": 5, "magnetic_order": "none"}, "notes_on_the_results": {"notes": ["Without the coupling, neither edge is a threefold level that lies clear of the other bands, so no split-off energy is given."]}, "run_times": {"this_property": ["r²SCAN+SOC single point with band energies (24 atoms, 36 k-points, with a search for the band edges over many further k-points): 21 s on 16 vCPUs (AMD EPYC)."]}}